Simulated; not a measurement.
{"formula": "MnNi15Sn4", "space_group": "P4/mmm", "property": "relaxed structure and formation energy", "method": {"name": "r²SCAN", "program": "dft", "known_error": "On magnetic metals in our tests, it missed measured formation enthalpies by 0.08 eV per atom and volumes by 2% on average. Its competing phases and elements may have used any of our builds. Put on one zero, their energies agreed within 0.13 meV per atom in nine of ten, but about one magnetic run in fifty ended in another state."}, "notes": ["A learned potential took the relaxation's first steps, and DFT finished it. No distortion of lower symmetry was looked for, except any that an order of spins or orbitals brings, so the crystal may be unstable against one.", "The values with spin–orbit coupling rest on a further run, with no atom moved and the spins started along c. All the others leave it out.", "The hull is built from a list of measured and predicted phases of these elements, in the same method. Most of those were relaxed by a learned potential and then loosely by DFT, which in a few left the potential's cell as it was.", "In our tests the cohesive energies of 22 transition metals missed by 0.4 eV per atom on average, and a compound carries its elements' errors in proportion.", "The states at the Fermi level are averaged over about 0.1 eV.", "A label such as Ni1 counts that element's sites, in the structure's order.", "Our list of phases has no other structure of this formula, so none was compared.", "r²SCAN puts grey tin, the reference for Sn, about 0.1 eV per atom too far below white tin, the metal (against the real difference in Mehl et al., arXiv:2010.07168). So a metal's formation energy can be about 0.1 eV too high for each Sn atom, as our fit to measured intermetallics also finds, with a wide scatter. That changes its energy above the hull only where elemental Sn is a competing phase.", "r²SCAN can give a metal moments that are too large, or that the real one lacks, and can choose the wrong order."], "caution": "Some of these results are doubtful; see the notes after them.", "structure": {"cell": {"a": 3.672, "c": 18.242}, "sites": [["Mn", "1a", 0, 0, 0], ["Ni", "1c", 0.5, 0.5, 0], ["Ni", "2e", 0, 0.5, 0.5], ["Ni", "2h", 0.5, 0.5, 0.1966], ["Ni", "2h", 0.5, 0.5, 0.3985], ["Ni", "4i", 0, 0.5, 0.0929], ["Ni", "4i", 0, 0.5, 0.2966], ["Sn", "2g", 0, 0, 0.1944], ["Sn", "2g", 0, 0, 0.3984]], "relaxed_in": "r²SCAN", "before_relaxation": {"source": "a calculated one from the Alexandria database", "space_group": "P4/mmm", "cell": {"a": 3.716, "c": 18.356}, "sites": [["Mn", "1a", 0, 0, 0], ["Ni", "1c", 0.5, 0.5, 0], ["Ni", "2e", 0, 0.5, 0.5], ["Ni", "2h", 0.5, 0.5, 0.1949], ["Ni", "2h", 0.5, 0.5, 0.398], ["Ni", "4i", 0, 0.5, 0.0917], ["Ni", "4i", 0, 0.5, 0.2959], ["Sn", "2g", 0, 0, 0.1936], ["Sn", "2g", 0, 0, 0.398]]}}, "values": {"formation_energy_eV_per_atom": -0.132, "energy_above_hull_meV_per_atom": 16, "cohesive_energy_eV_per_atom": 4.44, "band_gap_eV": 0.0, "states_at_fermi_level_per_eV_per_atom": 0.62, "unenhanced_sommerfeld_coefficient_mJ_per_K2_per_mol_of_atoms": 1.45, "density_g_per_cm3": 9.52, "volume_Å3_per_atom": 12.3, "magnetic_order": "ferromagnetic", "kind_of_order_is_decided_in_this_method": false, "net_moment_μB_per_formula_unit": 6.96, "formation_energy_with_spin_orbit_eV_per_atom": -0.131, "band_gap_with_spin_orbit_eV": 0.0, "states_at_fermi_level_with_spin_orbit_per_eV_per_atom": 0.61, "dimensions_of_bonding": 3, "is_polar": false, "nearest_neighbours_Å": {"Mn–Ni": 2.5, "Ni–Ni": 2.5, "Ni–Sn": 2.6}, "neighbours": {"Mn": "12 Ni (8 at 2.50 and 4 at 2.60 Å) [cuboctahedron]", "Ni1": "8 Ni at 2.50 Å and 4 Mn at 2.60 Å [cuboctahedron]", "Ni2, Ni3, Ni4 and Ni6": "8 Ni at 2.59 to 2.64 Å and 4 Sn at 2.60 to 2.62 Å [cuboctahedron]", "Ni5": "2 Mn at 2.50 Å, 8 Ni (2 at 2.50, 4 at 2.60 and 2 at 2.64 Å) and 2 Sn at 2.61 Å [cuboctahedron]", "Sn1 and Sn2": "12 Ni at 2.60 to 2.62 Å [cuboctahedron]"}, "shortest_distances_of_other_pairs_Å": {"Mn–Sn": 3.55, "Mn–Mn": 3.67, "Sn–Sn": 3.67}, "lowest_mixture_of_other_formulas": [{"formula": "Ni3Sn2", "space_group": "Pnma", "share_of_atoms": 0.5, "formation_energy_eV_per_atom": -0.215, "structure_is_from": "the Materials Project"}, {"formula": "Ni", "share_of_atoms": 0.3}, {"formula": "MnNi3", "space_group": "Pm-3m", "share_of_atoms": 0.2, "formation_energy_eV_per_atom": -0.203, "structure_is_from": "the Materials Project"}], "energy_above_that_mixture_meV_per_atom": 16}, "notes_on_the_results": {"notes": ["The formation energy is relative to antiferromagnetic δ-Mn (lower in r²SCAN than its usual form), ferromagnetic fcc Ni and grey Sn.", "The relaxed crystal is itself among the listed phases, one from Alexandria.", "The magnetic order is undecided, since the lowest states are too close to rank with confidence."]}, "run_times": {"relaxation_and_ground_state": ["The learned potential PET-OMat, first guess at the structure, which DFT may not use (20 atoms): 12 s on 4 vCPUs (AMD EPYC).", "r²SCAN single point (20 atoms, 36 k-points, spin-polarised): 46 s on 4 vCPUs (Intel Xeon).", "r²SCAN single point, 10 runs (spin-polarised): from 18 s (20 atoms, 256 k-points, light settings) to 5.9 min (80 atoms, 64 k-points, light settings) on 16 vCPUs, summing to 17 min.", "r²SCAN relaxation (20 atoms, 144 k-points, spin-polarised, 5 steps): 31 s on 16 vCPUs (Intel Xeon).", "r²SCAN single point with band energies (20 atoms, 900 k-points, bands at 124 k-points, spin-polarised): 95 s on 16 vCPUs (Intel Xeon).", "r²SCAN single point with density of states (20 atoms, 98 k-points, 784-point k-mesh for the density of states, spin-polarised): 51 s on 16 vCPUs (Intel Xeon).", "r²SCAN+SOC single point with density of states (20 atoms, 98 k-points, 784-point k-mesh for the density of states): 2.5 min on 16 vCPUs (Intel Xeon).", "Together these used 6.2 vCPU-hours."]}}